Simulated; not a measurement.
{"formula": "LaMgAg4Zn2", "space_group": "R-3m", "property": "relaxed structure and formation energy", "method": {"name": "r²SCAN", "program": "dft", "known_error": "On alloys and other crystals with few anions or none in our tests, it missed measured formation enthalpies by 0.05 eV per atom and volumes by 1.5% on average. Its competing phases and elements may have used any of our builds. Put on one zero, their energies agreed within 0.13 meV per atom in nine of ten, but about one magnetic run in fifty ended in another state."}, "notes": ["A learned potential took the relaxation's first steps, and DFT finished it. No distortion of lower symmetry was looked for, except any that an order of spins or orbitals brings, so the crystal may be unstable against one.", "The hull is built from a list of measured and predicted phases of these elements, in the same method. Most of those were relaxed by a learned potential and then loosely by DFT, which in a few left the potential's cell as it was.", "In our tests the cohesive energies of 22 transition metals missed by 0.4 eV per atom on average, and a compound carries its elements' errors in proportion.", "The states at the Fermi level are averaged over about 0.1 eV.", "A label such as Ag1 counts that element's sites, in the structure's order.", "The formation energy is relative to double hcp La, hcp Mg, fcc Ag and hcp Zn.", "Our list of phases has no other structure of this formula, so none was compared."], "structure": {"cell": {"a": 4.509, "c": 27.033}, "sites": [["La", "3a", 0, 0, 0], ["Mg", "3b", 0, 0, 0.5], ["Ag", "6c", 0, 0, 0.1282], ["Ag", "6c", 0, 0, 0.4017], ["Zn", "6c", 0, 0, 0.2395]], "relaxed_in": "r²SCAN", "before_relaxation": {"source": "a calculated one from the Alexandria database", "space_group": "R-3m", "cell": {"a": 4.571, "c": 27.009}, "sites": [["La", "3a", 0, 0, 0], ["Mg", "3b", 0, 0, 0.5], ["Ag", "6c", 0, 0, 0.128], ["Ag", "6c", 0, 0, 0.4003], ["Zn", "6c", 0, 0, 0.2424]]}}, "values": {"formation_energy_eV_per_atom": -0.154, "energy_above_hull_meV_per_atom": 99, "cohesive_energy_eV_per_atom": 2.66, "band_gap_eV": 0.0, "states_at_fermi_level_per_eV_per_atom": 0.56, "unenhanced_sommerfeld_coefficient_mJ_per_K2_per_mol_of_atoms": 1.32, "density_g_per_cm3": 7.59, "volume_Å3_per_atom": 19.83, "magnetic_order": "none", "dimensions_of_bonding": 3, "is_polar": false, "nearest_neighbours_Å": {"Mg–Ag": 2.66, "Ag–Zn": 2.69, "La–Ag": 3.19}, "neighbours": {"La": "8 Ag (6 at 3.19 and 2 at 3.47 Å) and 6 Zn at 3.63 Å", "Mg": "8 Ag (2 at 2.66 and 6 at 2.80 Å) [cube]", "Ag1": "4 Zn (3 at 2.76 and 1 at 3.01 Å), 3 Mg at 2.80 Å, 6 Ag (3 at 3.06 and 3 at 3.33 Å) and 1 La at 3.47 Å", "Ag2": "1 Mg at 2.66 Å, 3 Zn at 2.69 Å, 3 Ag at 3.06 Å and 3 La at 3.19 Å", "Zn": "7 Ag (3 at 2.69, 3 at 2.76 and 1 at 3.01 Å), 3 Mg at 3.26 Å and 3 La at 3.63 Å"}, "lowest_mixture_of_other_formulas": [{"formula": "LaAg2Zn3", "space_group": "P6/mmm", "share_of_atoms": 0.404, "formation_energy_eV_per_atom": -0.294, "structure_is_from": "OQMD"}, {"formula": "La2Mg3Ag9", "space_group": "C222", "share_of_atoms": 0.359, "formation_energy_eV_per_atom": -0.259, "structure_is_from": "the Materials Project"}, {"formula": "Mg3Ag8", "space_group": "C2/m", "share_of_atoms": 0.176, "formation_energy_eV_per_atom": -0.133, "structure_is_from": "Alexandria"}, {"formula": "La2Ag2Zn15", "space_group": "R-3m", "share_of_atoms": 0.061, "formation_energy_eV_per_atom": -0.282, "structure_is_from": "Alexandria"}], "energy_above_that_mixture_meV_per_atom": 99}, "notes_on_the_results": {"notes": ["No lower state came from starting with parallel or opposed spins."]}, "run_times": {"relaxation_and_ground_state": ["The learned potential PET-MAD, first guess at the structure, which DFT may not use (8 atoms): 11 s on 4 vCPUs (Intel Xeon).", "r²SCAN single point, 6 runs (8 atoms): from 11 s (256 k-points, light settings) to 32 s (256 k-points, spin-polarised, light settings) on 4 vCPUs (Intel Xeon), summing to 2.0 min.", "r²SCAN single point, 3 runs (16 atoms, 128 k-points, spin-polarised, light settings): 9 to 15 s each on 16 vCPUs, summing to 36 s.", "r²SCAN relaxation (8 atoms, 256 k-points, 7 steps): 36 s on 4 vCPUs (Intel Xeon).", "r²SCAN relaxation (8 atoms, 722 k-points, 4 steps): 16 s on 16 vCPUs (Intel Xeon).", "r²SCAN single point with band energies (8 atoms, 338 k-points, bands at 156 k-points): 12 s on 16 vCPUs (Intel Xeon).", "Together these used 28 vCPU-minutes."]}}